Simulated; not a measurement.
{"formula": "RbTiO(AsO4)", "space_group": "Pna2_1", "property": "orbital make-up of the electronic states", "method": {"name": "r²SCAN, with Löwdin's projections of the states", "program": "our DFT code", "known_error": "In our tests on 61 crystals, our DFT code and VASP agreed within 0.05 eV on a centre and 1 point on a share nine times in ten, but another choice of orbitals often changes a share by 10 to 60% of itself, and typically moves a centre by 0.1 eV, or by 0.3 for an early metal's d and 0.7 for a metal's p."}, "notes": ["Our DFT code projects the states on free atoms' orbitals, made orthogonal by Löwdin's method, and our own script averages over energy, so counts and shares are approximate.", "A shell's centre is the mean energy of the middle 80% of its filled states, over all its element's atoms, and its marks are the means around their 10% and 90% points. Its count includes its share of the bonds, so a formally empty shell has one too.", "What a shell has below the lowest energy that is counted, as in the 2s bands of N, O and F, is left out, so its count can be short.", "Energies are from the valence-band top, and states are counted down to −12 eV, or −17 for Rb 4p and As 4s. A shell may have gaps between its marks, so its centre is a mean and needn't be a level. Weight in a distant band can pull a mark far out, and the centre too.", "The shares of the highest filled and the lowest empty state are means over any states that are degenerate with them. Those within 0.3 eV can differ, since a flatter band nearby can outweigh that state.", "The rest of the states lies in shells that aren't named, such as most elements' outer s, or in no orbital, as between the atoms. Most metals' empty p shells aren't projected on, so their neighbours' counts and shares take in part of that weight.", "These states are calculated without spin–orbit coupling, which would split Rb 4p.", "The remaining notes are on the crystal's structure and ground state.", "In a wide-gap oxide of Ti, V, Nb, Ta, Mo or W, the gap in r²SCAN is typically 0 to 15% below the measured edge of absorption, by our tests."], "values": {"filled_shells": {"Rb 4p": {"electrons_per_atom": 6.0, "centre_eV": -8.2, "lower_mark_eV": -8.5, "upper_mark_eV": -7.8}, "Ti 3d": {"electrons_per_atom": 1.9, "centre_eV": -2.67, "lower_mark_eV": -5.1, "upper_mark_eV": -0.8}, "As 4s": {"electrons_per_atom": 0.5, "centre_eV": -8.1, "lower_mark_eV": -8.6, "upper_mark_eV": -7.4}, "As 4p": {"electrons_per_atom": 1.2, "centre_eV": -4.5, "lower_mark_eV": -5.2, "upper_mark_eV": -2.5}, "O 2p": {"electrons_per_atom": 5.0, "centre_eV": -2.01, "lower_mark_eV": -5.2, "upper_mark_eV": -0.4}}, "shares_within_0.3_eV_of_the_valence_band_top_percent": {"O 2p": 96, "Ti 3d": 2, "the rest": 2}, "shares_within_0.3_eV_of_the_conduction_band_bottom_percent": {"Ti 3d": 85, "O 2p": 10, "As 4p": 1, "As 4s": 1, "the rest": 3}, "shares_of_the_highest_filled_state_percent": {"O 2p": 97, "Ti 3d": 1, "the rest": 2}, "shares_of_the_lowest_empty_state_percent": {"Ti 3d": 85, "O 2p": 9, "As 4s": 2, "the rest": 3}}, "structure": {"cell": {"a": 13.274, "b": 6.7, "c": 10.761}, "sites": [["Rb", "4a", 0.1098, 0.1922, 0], ["Rb", "4a", 0.1182, 0.782, 0.2475], ["Ti", "4a", 0.128, 0.5043, 0.5678], ["Ti", "4a", 0.2473, 0.7649, 0.8186], ["As", "4a", 0.0005, 0.3312, 0.313], ["As", "4a", 0.1797, 0.0066, 0.5604], ["O", "4a", 0.0104, 0.537, 0.6795], ["O", "4a", 0.0129, 0.4925, 0.43], ["O", "4a", 0.1003, 0.8208, 0.8348], ["O", "4a", 0.1047, 0.1887, 0.2921], ["O", "4a", 0.1073, 0.2061, 0.5928], ["O", "4a", 0.1096, 0.8053, 0.5242], ["O", "4a", 0.2178, 0.5624, 0.6828], ["O", "4a", 0.2178, 0.4495, 0.4335], ["O", "4a", 0.2414, 0.5441, 0.9382], ["O", "4a", 0.2429, 0.4618, 0.1819]], "relaxed_in": "r²SCAN", "starting_structure": "a measured one from the Crystallography Open Database"}, "ground_state": {"method": "r²SCAN", "program": "our DFT code", "energy_above_hull_meV_per_atom": 0, "magnetic_order": "none"}, "notes_on_the_results": {"notes": ["The highest energy at which Rb 4p holds most of the states is −7.97 eV, with no empty range between that and the next filled states."]}, "run_times": {"this_property": ["Our DFT code, r²SCAN single point with density of states (64 atoms, 36 k-points, 270-point k-mesh for the density of states): 7.3 min on 16 vCPUs (AMD EPYC)."]}}